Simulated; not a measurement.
{"formula": "MgSO4·H2O", "space_group": "C2/c", "property": "point defect", "of": {"defect": "interstitial Li"}, "method": {"name": "HSE06 supercell at one k-point, with the atoms held where r²SCAN left them after a search in PBEsol, and corrected for its size", "program": "VASP 6.6.1, with our DFT code for the band gap and the permittivities, and pydefect 0.10.1 for the correction"}, "notes": ["Charges from +1 to −1 were calculated, in a supercell of 90 atoms whose images lie 10.3 Å apart. There, at one mean-value k-point, away from Γ, VASP relaxed seven defect structures with PBEsol, and then, with r²SCAN, the best at each charge that the defect held. A relaxation stops, often at its first step in the second functional, once it is predicted to gain under 4 meV more in the first or 8 meV in the second, and that gain is counted. One that runs out of steps may have up to 50 meV left. The size correction (after Kumagai and Oba) uses a static permittivity of 4.5 to 7.8 by axis.", "Only its likeliest places were calculated, so a lower one may have been missed. Only the nearest neighbours are listed, so longer bonds may be left out.", "The remaining notes are on the crystal's structure and ground state.", "The gap in r²SCAN is typically 20 to 30% too narrow, by our tests."], "caution": "Some of these results are doubtful; see the notes after them.", "structure": {"cell": {"a": 6.783, "b": 7.775, "c": 7.507, "beta": 116.09}, "sites": [["Mg", "4c", 0.25, 0.25, 0], ["H", "8f", 0.0875, 0.0439, 0.7057], ["S", "4e", 0, 0.4113, 0.25], ["O", "4e", 0, 0.8812, 0.25], ["O", "8f", 0.0259, 0.3037, 0.1013], ["O", "8f", 0.1972, 0.477, 0.8466]], "relaxed_in": "r²SCAN", "starting_structure": "a measured one from the Crystallography Open Database"}, "values": {"host_band_gap_eV": 7.67, "stable_charges": [1], "further_charges_may_be_stable": true, "transition_levels": []}, "ground_state": {"method": "r²SCAN", "program": "our DFT code", "energy_above_hull_meV_per_atom": 0, "magnetic_order": "none"}, "notes_on_the_results": {"notes": ["VASP then ran HSE06 on three of the defect's structures and on the perfect cell, with the atoms held. Those are the states that were stable in r²SCAN or might become so, and the hybrid hasn't tested any other charge. The valence-band top is the perfect cell's highest level, moved by r²SCAN's step from its k-point to the true top, and the gap of 7.7 eV is HSE06's by our DFT code.", "The study in r²SCAN has these doubts. A charge more negative than 0 would be unusual for this defect, and isn't counted. Whether a charge more negative than +1 is stable isn't known, since that turns on an energy that this method can't give. The hybrid ran only on its structures, so a level beside a charge of −1 isn't settled here either.", "As the Fermi level rises through the gap, the defect's charge seems to go from +1 to −1. (+1/−1) isn't settled, and came out 5.09 eV above the valence-band top and 2.58 eV below the conduction-band bottom. It takes more than one electron at once (negative U), and there the charge 0 lies 1.35 eV higher.", "Counting from the valence-band top, the study from r²SCAN's energies, in the same gap, has (+1/−1) at 4.94 eV. Not all of that study's levels are settled.", "At a charge of +1, it has 5 O at 2.01 to 2.21 Å and 1 H at 2.17 Å. At a charge of −1, it has 5 O at 1.96 to 2.19 Å and 1 H at 2.18 Å, and one O atom has moved 1.4 Å off its site.", "At a charge of −1, HSE06 leaves a force of 1.1 eV/Å, net of any in the perfect cell, on an atom, so that state might gain up to some tenths of an eV by relaxing.", "At a charge of −1 the defect has more electrons than its kind usually holds. The extra electrons may be trapped on the host's atoms beside it, and no run shows whether they would be lower if trapped far away.", "HSE06 often makes so wide a gap too narrow, by a few tenths of an eV or, in the widest, by over 2 eV, so levels may lie further from one edge or both than is given, and one just inside the true gap may be missed."], "on_the_method": {"known_error": "This sort of defect wasn't checked systematically, but donors' levels deeper than 0.1 eV were 0.3 eV from measured ones on average, and anion vacancies' 0.5 eV."}}, "run_times": {"this_property": ["Our DFT code, r²SCAN single point (18 atoms, 63 k-points): 14 s on 4 vCPUs (Intel Xeon).", "Our DFT code, HSE06 single point (18 atoms, 30 k-points): 28 s on 16 vCPUs (Intel Xeon).", "Our DFT code, r²SCAN single point with band energies (18 atoms, 135 k-points, bands at 4 k-points): 21 s on 4 vCPUs (Intel Xeon).", "Our DFT code, r²SCAN DFPT Γ-point phonons, permittivity and Born charges with their ground state (18 atoms, 63 k-points, further k-points of its own for the field's response): 24 s on 16 vCPUs (AMD EPYC).", "pydefect, finite-size charge corrections, 9 runs: 2 to 3 s each on 4 vCPUs (AMD EPYC), summing to 19 s.", "Its runs, timed or not, include those on the perfect crystal, and the semilocal search for the defect's structures."]}}